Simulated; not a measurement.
{"formula": "BaAu2Zn2", "space_group": "I4/mmm", "property": "phonon-limited electrical resistivity", "method": {"name": "An attempt at harmonic phonons and their coupling to the electrons by linear response in PBEsol, with spin–orbit coupling, and then at the Boltzmann equation, whose result our own script scales to the converged plasma energy", "program": "dft"}, "notes": ["The DFT code relaxed the crystal again in PBEsol, where its volume is 3.4% smaller and its cell's proportions change by 5%. Linear response gave its harmonic phonons and their coupling to the electrons, with spin–orbit coupling, on a mesh that stands for a supercell 13 Å wide. The electrons' smearing of 0.4 eV, with which the phonons were calculated, can hide a weak charge-density wave. For the sums over the Fermi surface, the phonons and their coupling were interpolated onto a much denser mesh.", "The second relaxation has no spin–orbit coupling.", "It's in PBEsol since we don't run r²SCAN's linear response with spin–orbit coupling."], "caution": "Some of these results are doubtful; see the notes after them.", "values": {"resistivity_300K_microohm_cm": null}, "structure": {"cell": {"a": 4.463, "c": 11.475}, "sites": [["Ba", "2a", 0, 0, 0], ["Au", "4e", 0, 0, 0.3723], ["Zn", "4d", 0, 0.5, 0.25]], "relaxed_in": "r²SCAN", "starting_structure": "a calculated one from the Open Quantum Materials Database"}, "ground_state": {"method": "r²SCAN", "program": "dft", "energy_above_hull_meV_per_atom": 13, "magnetic_order": "none"}, "notes_on_the_results": {"notes": ["No value is given. In PBEsol it has an imaginary harmonic phonon, of 0.7i meV at q = (0.25, 0.25, 1) in the reciprocal axes of the cell that is given, which is small enough to be an error of the meshes or the functional. In that phonon, Au has 46% of the atoms' mean square displacement, Zn 40% and Ba 14%. That displacement is 57% in the plane of a and b and 43% along c. Of the mean square motion between Au and its nearest neighbours (Zn and Au), nearly all is across the bonds. The interpolated phonons have a larger imaginary one, of 1.3i meV, which may be a real instability or the interpolation's fault. There were 3 runs, in which the phonons' mesh, the k-points and the Fermi surface's mesh stood for supercells of the following widths. At 13, 38 and 101 Å, some phonons came out imaginary between the calculated wavevectors, and λ was 0.54. At 17, 34 and 101 Å, a calculated phonon was imaginary, at 0.6i meV. At 17, 50 and 101 Å, a calculated phonon was imaginary, at 0.7i meV. The last run that gave numbers is the one at 13, 38 and 101 Å.", "The run's numbers follow all the same. They may be far off.", "By the Boltzmann equation, phonons give a perfect crystal 28.1 μΩ cm at 300 K, as the inverse of its mean conductivity. It is 23.5 in the plane of a and b, and 46.5 along c.", "Carriers, in PBEsol: a plasma energy of 4.87 eV, 0.45 states per eV per atom at the Fermi level, and a root mean square speed of 0.67 × 10⁶ m/s. The plasma energy is a root mean square over directions. It is 5.29 in the plane of a and b, and 3.88 along c.", "Scattering: λ = 0.54, and λ_tr = 0.56 with each collision counted by how much it turns the current. Half of λ_tr comes from phonons under 5.9 meV. The lifetime, by Drude's formula, is 7.34 fs.", "In μΩ cm, the resistivity is 1207 λ_tr over the square of the plasma energy in eV, times 0.99 for how fully 300 K excites the phonons, and times 1.00 for the rest: the current favours the states that scatter least, and the bands change within kT of the Fermi level. With only the temperature and the phonons' excitation changed, as in Ziman's formula, it rises by 0.340% per K at 300 K, and falls to 6.37 μΩ cm at 77 K, where that formula errs high. Half of the resistivity at 77 K comes from phonons under 5.2 meV.", "The mean free path, weighted by the current, is 5.63 nm. A square wire 8 nm wide along a, the best of three directions at right angles, would have 36.5 μΩ cm, if its walls scatter every electron diffusely. Wires in other directions may differ: in our two tests on cubic metals, they gave up to 7% more in NiAl, and about twice as much in ReO₃.", "By Drude's formula, the resistivity is scaled from the plasma energy on the Fermi surface's mesh to the converged one. The mean free path isn't scaled, and its change with the mesh isn't given. With an eighth of the points on the mesh for the Fermi surface, the resistivity comes out within 1%, and the wire's differs by under 1%. The full mesh's density of states is within 3% of the converged one. These numbers are from the run at 13, 38 and 101 Å. At q = (0.5, 0, 0.5) in the reciprocal axes of the cell that is given, where a distortion would double the primitive cell, the phonons are merely interpolated, so an instability there could be missed. The usual correction of the interpolated phonons, from a finer mesh of k-points, couldn't be had, so they are interpolated plainly, which can put λ a fifth or more off."], "on_the_method": {"known_error": "In our tests on 16 heavy metals it gave 0.6 to 1.3 times the measured resistivities, and typically 0.85 times. Those runs had passed the checks that this one failed."}}, "run_times": {"this_property": ["PBEsol single point, 2 runs (5 atoms): 5 s (75 k-points) and 10 s (864 k-points) on 4 vCPUs (Intel Xeon).", "PBEsol relaxation (5 atoms, 400 k-points, 7 steps): 17 s on 4 vCPUs (Intel Xeon).", "PBEsol+SOC DFPT electron–phonon coupling with its ground state, Boltzmann resistivity and Eliashberg equations (5 atoms, 432 k-points, 16-point q-mesh, 8,192-point fine k- and q-mesh): 4.1 h on 60 vCPUs (Intel Xeon).", "PBEsol+SOC DFPT electron–phonon coupling with its ground state, Boltzmann resistivity and Eliashberg equations, completed despite an imaginary phonon, 2 runs (5 atoms, 32-point q-mesh, 6,912-point fine k- and q-mesh): 93 min (256 k-points) and 95 min (864 k-points) on 60 vCPUs (Intel Xeon).", "Together these used 431 vCPU-hours."]}}